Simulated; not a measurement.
{"formula": "K2Cd(CN)4", "space_group": "Fd-3m", "property": "the elastic constants, and the bulk, shear and Young's moduli, in a hybrid", "method": {"name": "small strains in a hybrid, starting from the crystal as relaxed in r²SCANh", "program": "dft", "run_in": "r²SCANh", "as_run": ["The DFT code strained the relaxed crystal in r²SCANh. Its stresses are corrected for a coarse k-mesh by runs of r²SCAN."], "in_general": "The crystal is strained slightly along each independent direction, in the hybrid that relaxed it and its own magnetic order. Each cell's atoms are relaxed on a coarse k-mesh, and r²SCAN's change of stress on a fine one corrects for that, except in a magnetic or correlated insulator, or where a strain nearly closes r²SCAN's gap. The moduli are Hill's means at 0 K. The DFT code relaxes the crystal and each strained cell's atoms, and gives the stresses. Our own scripts combine them and fit the constants."}, "notes": ["The DFT code strained the relaxed crystal in r²SCANh. Its stresses are corrected for a coarse k-mesh by runs of r²SCAN."], "structure": {"origin_choice": 2, "cell": {"a": 12.864}, "sites": [["K", "16c", 0, 0, 0], ["Cd", "8b", 0.375, 0.375, 0.375], ["C", "32e", 0.2757, 0.2757, 0.2757], ["N", "32e", 0.2237, 0.2237, 0.2237]], "relaxed_in": "r²SCANh", "starting_structure": "a calculated one from the Materials Project"}, "values": {"bulk_modulus_in_GPa": 17, "shear_modulus_in_GPa": 3, "Young's_modulus_in_GPa": 9}, "notes_on_the_results": {"notes": ["Elastic constants in GPa (atoms relaxed under strains of about 1%): C₁₁ = 22.1, C₁₂ = 14.3, C₄₄ = 2.5.", "A polycrystal, by Hill's mean: bulk modulus 16.9 GPa, shear modulus 3.0 GPa, Young's modulus 8.6 GPa, Poisson's ratio 0.42.", "Held at the hybrid's lattice and not its own, and with its atoms relaxed, r²SCAN gives a bulk modulus of 16.9 GPa and a shear modulus of 2.9 GPa."]}, "run_times": {"this_calculation": ["r²SCAN relaxation in a fixed cell for the elastic constants, 3 runs (22 atoms, 4×4×4 k-mesh): from 9 s (4 steps) to 97 s (5 steps) on 16 vCPUs (Intel Xeon), summing to 2.4 min.", "r²SCANh relaxation in a fixed cell for the elastic constants, 2 runs (22 atoms, 2×2×2 k-mesh): 8 s (3 steps) and 9 s (2 steps) on 16 vCPUs (AMD EPYC).", "r²SCAN single point for the elastic constants, 4 runs (22 atoms): from 7 s (2×2×2 k-mesh) to 56 s (4×4×4 k-mesh) on 4 vCPUs (Intel Xeon), summing to 2.4 min.", "Together these used 53 vCPU-minutes."]}}